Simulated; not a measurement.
{"material": "amorphous As₃₀Se₅₀Te₂₀", "nominal_atomic_percent": {"As": 30.0, "Se": 50.0, "Te": 20.0}, "how_its_cells_were_made": "A learned potential (a NEP) cooled 6 melts of about 100 atoms (starting temperature 1200 K) at 0.7 K/ps, under 0.3 GPa, and another, PET-MAD, annealed them. VASP, in r²SCAN+rVV10 without spin, then relaxed each glass's atoms and volume at 0 K. The melts were cooled under a load, which was chosen to bring six trial glasses near their measured densities. So fast a quench leaves more disorder than a real glass has, and the composition may really crystallise or unmix.", "cell": "Number 5 of 6. One cell's values scatter about the glass's.", "atoms_in_the_cell": {"As": 30, "Se": 50, "Te": 20}, "structure": {"method": "A learned potential's quench, last relaxed in r²SCAN+rVV10 by our DFT code.", "cubic_cell_side_angstrom": 14.527, "positions_angstrom": {"As": [[0.81, 3.96, 9.64], [8.41, 1.7, 9.05], [3.72, 8.63, 3.71], [5.49, 1.18, 3.12], [6.82, 4.12, 0.98], [10.74, 5.32, 2.42], [0.79, 10.62, 12.98], [13.36, 12.78, 11.01], [7.38, 10.93, 13.99], [6.7, 7.13, 13.41], [2.96, 3.92, 12.75], [5.62, 9.77, 11.24], [1.63, 13.28, 0.53], [11.96, 0.74, 8.97], [5.27, 12.24, 7.03], [8.0, 5.76, 6.63], [1.92, 0.69, 3.77], [8.43, 13.08, 7.75], [10.79, 2.52, 4.66], [0.76, 7.06, 3.36], [11.58, 9.26, 11.16], [10.29, 13.03, 12.84], [5.66, 8.46, 7.13], [14.13, 3.3, 13.11], [6.72, 10.0, 4.26], [12.42, 8.92, 2.18], [6.39, 13.04, 13.04], [9.5, 8.14, 4.26], [0.03, 7.54, 10.94], [5.14, 4.46, 8.64]], "Se": [[7.94, 10.06, 11.81], [2.58, 11.12, 0.01], [4.16, 2.19, 8.8], [13.65, 0.59, 10.7], [6.63, 3.75, 6.85], [6.54, 10.68, 8.26], [7.28, 1.15, 4.76], [13.34, 9.1, 9.49], [12.59, 12.6, 13.36], [2.6, 7.54, 1.89], [3.3, 10.96, 6.42], [7.66, 14.04, 9.81], [12.97, 2.66, 7.91], [0.3, 5.7, 8.04], [4.91, 8.74, 13.36], [10.02, 7.74, 10.16], [5.2, 5.66, 0.08], [3.54, 0.17, 14.31], [6.08, 12.28, 4.69], [11.15, 3.91, 0.5], [7.99, 7.85, 0.8], [10.21, 11.81, 8.75], [2.61, 5.25, 10.78], [14.21, 10.51, 2.65], [6.36, 4.27, 10.78], [9.46, 0.73, 7.12], [10.39, 0.67, 13.91], [1.16, 12.55, 11.54], [10.51, 2.18, 10.25], [8.88, 10.33, 3.27], [3.96, 1.15, 4.97], [4.79, 12.0, 11.56], [12.98, 8.0, 12.74], [1.54, 2.03, 12.27], [6.51, 2.05, 14.25], [10.7, 0.83, 2.87], [5.41, 9.58, 2.28], [6.92, 6.93, 8.54], [1.94, 8.88, 11.79], [5.2, 3.56, 2.7], [11.89, 8.42, 4.48], [9.71, 4.73, 8.03], [12.38, 4.07, 3.67], [13.45, 4.49, 11.05], [9.11, 8.58, 6.55], [13.65, 6.89, 1.61], [1.01, 4.96, 14.11], [2.45, 13.07, 2.79], [9.52, 11.7, 0.17], [5.22, 13.25, 0.61]], "Te": [[11.52, 6.47, 8.47], [4.96, 2.14, 11.25], [14.52, 1.6, 6.13], [2.47, 10.32, 8.76], [10.9, 10.66, 6.6], [8.82, 3.99, 3.74], [14.03, 12.04, 6.93], [12.28, 13.32, 5.38], [1.88, 2.56, 1.8], [10.24, 7.64, 14.1], [2.55, 5.99, 6.5], [14.03, 1.44, 1.46], [9.76, 5.07, 13.19], [3.63, 7.79, 8.73], [1.48, 14.18, 7.23], [8.77, 13.85, 3.81], [8.55, 1.88, 12.67], [12.71, 12.54, 2.63], [1.28, 4.58, 4.14], [5.02, 6.61, 4.84]]}}, "density": {"method": "The volume that VASP's r²SCAN+rVV10 gave after the learned potential's quench.", "known_error": "It was about 4% under the measured density in 32 chalcogenide glasses and films.", "g_per_cm3": 4.74}, "thermal_conductivity": {"method": "Calculated by the harmonic theory of Allen and Feldman, in r²SCAN+rVV10 without spin, by our plane-wave PAW DFT code. That relaxed the cell's atoms again at its volume, to 0.003 eV/Å, and found its force constants by perturbation theory, at 300 eV and Γ. They were interpolated to 4×4×4 wavevectors. The long-ranged forces of the Born charges are left out in this cell, where the filled and empty levels at that k-point, which may be a defect's, lie within 0.5 eV, and the levels there are smeared by 0.05 eV. A mode's diffusivity sums its couplings to the others by the heat flux, and we gave that sum's delta function a Gaussian's standard deviation of 0.34 meV, which is four spacings of the lower half of the modes. The modes have Bose–Einstein statistics, and the structure is frozen at every temperature. Anharmonicity, the long free paths of sound waves, any electrons' heat and a film's interfaces are left out.", "known_error": "It usually reads low, and it failed its check on changes. For about 35 chalcogenide glasses and films at room temperature, it gave a median of about 0.75 of the measured value, and 0.6 to 1.15 for eight in ten. Most bulk selenides read about 0.7, as did Ge₂Sb₂Te₅, the best-measured film, while one laboratory's films and two Te-rich glasses mostly read high. It followed the changes among bulk Ge–Ga–Se glasses, but among like tellurides it did worse than assuming none. Other temperatures are unchecked, and many such glasses soften or crystallise below 600 K.", "at_300_k_w_per_m_k": 0.144, "along_x_y_and_z_at_300_k_w_per_m_k": [0.164, 0.153, 0.117], "by_temperature_w_per_m_k": {"100 K": 0.133, "150 K": 0.139, "200 K": 0.142, "250 K": 0.144, "300 K": 0.144, "400 K": 0.145, "500 K": 0.146, "600 K": 0.146}}, "run_times": ["r²SCAN+rVV10 relaxation, perturbation theory and Allen–Feldman sums in our DFT code (100 atoms): 1,262 s on 16 vCPUs (AMD EPYC)."]}